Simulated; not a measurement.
{"formula": "FeSi2", "space_group": "Fm-3m", "property": "Bader charges", "method": {"name": "r²SCAN, with Bader's analysis of the density", "program": "our DFT code", "known_error": "In our tests on over 100 crystals, our DFT code's and VASP's mean charges of an element differed by 0.01 e in the median, and by about 0.3 e at most, in perchlorates, where our DFT code's match a calculation with all the electrons."}, "notes": ["A Bader charge is not an oxidation state: in a salt it's usually smaller, and in an alloy it also counts how the atoms share the space.", "Our own script averages the atoms' charges, and gives any maximum of the density on a bond between two like atoms of a non-metal or metalloid to those atoms.", "Electrons between the atoms, as in an electride, count as an atom's unless the density has a maximum there.", "The remaining notes are on the crystal's structure and ground state.", "r²SCAN puts the magnetic metals Cr, Fe and Co too low in energy beside many of their compounds, so one that has been made can seem unstable, most of all where that element is among its competing phases.", "r²SCAN can give a metal moments that are too large, or that the real one lacks, and can choose the wrong order."], "caution": "The crystal's structure or ground state is in some doubt; see the notes after the results.", "values": {"mean_charges_e": {"Fe": -0.78, "Si": 0.39}, "mean_basin_volumes_Å3": {"Fe": 12.8, "Si": 12.9}}, "structure": {"cell": {"a": 5.37}, "sites": [["Fe", "4a", 0, 0, 0], ["Si", "8c", 0.25, 0.25, 0.25]], "relaxed_in": "r²SCAN", "starting_structure": "a calculated one from the Materials Cloud three-dimensional crystals database, as copied in the data set Massive Atomic Diversity"}, "ground_state": {"method": "r²SCAN", "program": "our DFT code", "energy_above_hull_meV_per_atom": 205, "magnetic_order": "antiferromagnetic"}, "notes_on_the_results": {"notes": ["The remaining notes are on the crystal's structure and ground state.", "The crystal lies 205 meV per atom above another structure of this formula, a measured one (COD 2106045) in space group Cmce.", "In its magnetic order, a distortion strains the crystal by up to 0.2%, which is averaged out in the structure that is given."]}, "run_times": {"this_property": ["Our DFT code, r²SCAN single point with Bader charges (6 atoms, 2,916 k-points, spin-polarised): 13 s on 16 vCPUs (AMD EPYC)."]}}